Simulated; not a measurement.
{"formula": "InAs", "space_group": "F-43m", "property": "a dopant's or impurity's charge states, levels and formation energy", "of": {"defect": "Y on In's site"}, "series": ["Guests on In's site in InAs (F-43m)", "Y on In's site in different crystals"], "results": {"r²SCAN+rVV10": {"method": {"name": "r²SCAN+rVV10 supercell at one k-point, searched from several starting structures in PBEsol, corrected for its size, and set against HSE06's band edges, with the energies of the states that are stable or nearly so from a larger supercell of 128 atoms at four k-points", "program": "VASP 6.6.1 for the supercells and the alignment of the band edges, and our DFT code for the host's permittivities, gap in HSE06 and competing phases, with our own scripts for the search, the relaxations and the size correction", "known_error": "As it's run here, against 16 measured levels of s and p elements on a site (12 in Si or Ge), this method was 0.09 eV off on average, or 7% of the gap (34% at worst), where guessing mid-gap is 31% off. That passed our mark. It gave no value for 2 more. For impurities of all sorts it missed our pass mark in Ge, since it lacked over a fifth of the levels and it often mistook the change from one guest to another: 29 levels were 24% of the gap off on average, and mostly too high. The tests of the method as it's run here weren't blind: the calculation, and our rules for which values count, were refined after results on those cases had been seen, though nothing was fitted to them. Formation energies were checked only for 8 interstitial 3d metals in Si, and were 0.43 eV (16%) from measured ones on average, and mostly too low.", "formation_energies": "They are VASP's, all lowered by 0.01 eV, which is our DFT code's difference from it on single points at a charge of 0, each with its own elements. That is because VASP's PAW files here are lighter."}, "values": {"host_band_gap_in_HSE06_eV": 0.43, "stable_charges": [0], "transition_levels": [], "formation_energy_with_fermi_level_at_valence_band_top_eV": {"0": 1.7}, "formation_energy_with_fermi_level_in_mid_gap_eV": 1.7, "growth_for_these_energies": {"favours_the_defect": "most", "chemical_potentials_from_elements_at_0_K_eV": {"Y": -3.67, "In": -0.72}, "in_equilibrium_with": ["solid YAs from the Materials Project"]}}, "bader_charges": {"method": "Bader's partition of r²SCAN+rVV10's density in our DFT code, on VASP's structures and spins, in units of e. They are usually much smaller than formal charges.", "by_the_cell's_charge": {"0": {"guest": 1.81, "atom_that_it_replaces": 0.84, "nearest_neighbours": [{"element": "As", "count": 4, "mean_charge": -1.1, "in_the_perfect_crystal": -0.84}]}}}, "second_code": {"method": "Our DFT code repeated the stable states in r²SCAN+rVV10 as single points on VASP's structures and spins, with its own PAW files and its own energies of the elements. It then searched each for a lower electronic state, with the spin free and the atoms held. The structures, the band edges, any change in a larger supercell and any hydrogen-like estimate are taken from the first calculation, so those aren't checked.", "formation_energy_from_the_elements_in_mid_gap": {"VASP_eV": -1.24, "dft_eV": -1.25, "difference_as_percent": -1.1}, "search_by_charge": {"0": "It found no state more than 0.05 eV lower."}}}, "HSE06": {"method": {"name": "HSE06 supercell at one k-point, with the atoms relaxed from where r²SCAN+rVV10 left them after a search in PBEsol, and corrected for its size, with r²SCAN+rVV10's changes of energy in a larger supercell of 128 atoms at four k-points", "program": "Our DFT code, after the semilocal runs in VASP 6.6.1, with our own scripts for the search, the relaxations and the size correction", "known_error": "As it's run here, against 18 measured levels of s and p elements on a site (13 in Si or Ge), this method was 0.08 eV off on average, or 9% of the gap (36% at worst), and mostly too high, where guessing mid-gap is 32% off. That passed our mark. For impurities of all sorts it missed our pass mark in Ge, since it lacked over a fifth of the levels and it often mistook the change from one guest to another: 30 levels were 24% of the gap off on average, and mostly too high. The tests of the method as it's run here weren't blind: the calculation, and our rules for which values count, were refined after results on those cases had been seen, though nothing was fitted to them."}, "values": {"host_band_gap_eV": 0.43, "stable_charges": [0], "transition_levels": []}}, "DD-RSH-CAM": {"method": {"name": "DD-RSH-CAM supercell at one k-point, with the atoms relaxed from where r²SCAN+rVV10 left them after a search in PBEsol, and corrected for its size, with r²SCAN+rVV10's changes of energy in a larger supercell of 128 atoms at four k-points", "program": "Our DFT code, after the semilocal runs in VASP 6.6.1, with our own scripts for the search, the relaxations and the size correction", "known_error": "As it's run here, against 16 measured levels of s and p elements on a site (13 in Si or Ge), this method was 0.10 eV off on average, or 10% of the gap (42% at worst), and mostly too high, where guessing mid-gap is 31% off. That passed our mark. It gave no value for 2 more. For impurities of all sorts it missed our pass mark in Ge, since it lacked over a fifth of the levels and it often mistook the change from one guest to another: 30 levels were 23% of the gap off on average, and mostly too high. The tests of the method as it's run here weren't blind: the calculation, and our rules for which values count, were refined after results on those cases had been seen, though nothing was fitted to them."}, "values": {"host_band_gap_eV": 0.53, "stable_charges": [0], "transition_levels": []}}}, "formation_energy_from_the_elements_in_mid_gap": {"about": "The guest comes from its element at 0 K, and any atom that it replaces returns to its own, so no compound limits their chemical potentials. The Fermi level is in the middle of HSE06's gap, and each method has its own lowest charge there. The elements have r²SCAN's structures and magnetic orders in each method, but for weak moments and moves worth under 0.05 eV, and any change that r²SCAN found in a larger supercell is added in each. Unless it's noted otherwise, the r²SCAN and rev-vdW-DF2 values are VASP's, shifted by our DFT code's difference from it on single points in r²SCAN. The HSE06 value comes from the same code and supercells as its levels, with no dispersion forces. The rev-vdW-DF2 value comes from single points in VASP on r²SCAN's structures and spins, at each charge within 0.5 eV of the lowest in r²SCAN. HSE06's and rev-vdW-DF2's formation energies haven't been checked against measurements. HSE06's value rests on elemental Y, and a hybrid is poorly suited to a metal with partly filled d bands.", "r²SCAN+rVV10": {"program": "VASP, shifted towards our DFT code", "charge": 0, "energy_eV": -1.25}, "HSE06": {"program": "our DFT code", "charge": 0, "energy_eV": -1.22, "by_charge_with_fermi_level_at_valence_band_top_eV": {"0": -1.22}}, "rev-vdW-DF2": {"program": "VASP, shifted towards our DFT code", "charge": 0, "energy_eV": -1.06}, "agreement": {"on_the_sign": "they agree", "spread_eV": 0.19, "spread_as_percent_of_the_mean_size": 16}}, "explaining_quantities": {"about": "These are for the first supercell, and the charges that came out stable, except those whose energy is only an estimate. Each functional relaxes from the last one's structure, and stops once it's predicted to gain under 8 meV more (16 in r²SCAN, after its first step), so distances may be a few hundredths of an Å off its own minimum, or still the last one's. One k-point can split bonds that should be equal, by as much as 6% for a soft centre in a narrow gap, and so a splitting of that size doesn't show a real distortion. A guest's move off its site may be false too. Orbitals are Kohn–Sham ones at the supercell's one k-point, which misses the band edges, and count from that functional's own valence-band top with no correction for the cell's charge, so they aren't transition levels. The nearest atoms needn't all be bonded.", "host_band_edges_on_r²SCAN+rVV10's_structure_with_the_mean_potentials_aligned": {"r²SCAN+rVV10": {"valence_band_top_eV": 0.0, "conduction_band_bottom_eV": 0.13}, "HSE06": {"valence_band_top_eV": -0.16, "conduction_band_bottom_eV": 0.26}}, "host_static_permittivity_in_HSE06_principal_values": [14.7, 14.7, 14.7], "r²SCAN+rVV10": {"moments_and_shares": "within VASP's atomic spheres", "nearest_atoms_of_the_replaced_atom_Å": {"As": [2.63, 2.63, 2.64, 2.64]}, "by_charge": {"0": {"nearest_atoms_Å": {"As": [2.74, 2.74, 2.76, 2.77]}, "largest_move_of_a_host_atom_Å": 0.19, "the_cell's_moment_μB": 0, "highest_filled_orbital": {"eV": -0.15, "percent_on_the_guest": 3}, "lowest_empty_orbital": {"eV": 1.54, "percent_on_the_guest": 2}}}}, "HSE06": {"moments_and_shares": "Hirshfeld's and Voronoi's, in our DFT code", "nearest_atoms_of_the_replaced_atom_Å": {"As": [2.63, 2.63, 2.64, 2.64]}, "by_charge": {"0": {"nearest_atoms_Å": {"As": [2.73, 2.72, 2.74, 2.75]}, "largest_move_of_a_host_atom_Å": 0.17, "the_cell's_moment_μB": 0, "highest_filled_orbital": {"eV": -0.22, "percent_on_the_guest": 2}, "lowest_empty_orbital": {"eV": 1.94, "percent_on_the_guest": 2}}}}, "DD-RSH-CAM": {"moments_and_shares": "Hirshfeld's and Voronoi's, in our DFT code", "nearest_atoms_of_the_replaced_atom_Å": {"As": [2.63, 2.63, 2.64, 2.64]}, "by_charge": {"0": {"nearest_atoms_Å": {"As": [2.72, 2.71, 2.73, 2.74]}, "largest_move_of_a_host_atom_Å": 0.16, "the_cell's_moment_μB": 0, "highest_filled_orbital": {"eV": -0.21, "percent_on_the_guest": 2}, "lowest_empty_orbital": {"eV": 2.02, "percent_on_the_guest": 2}}}}}, "structure": {"host": {"relaxed_in": "r²SCAN+rVV10", "relaxed_by": "our DFT code", "cell": {"a": 6.082}, "sites": [["In", "4a", 0, 0, 0], ["As", "4c", 0.25, 0.25, 0.25]], "starting_structure": "a measured one from the Crystallography Open Database"}, "defect_in_r²SCAN+rVV10": {"supercell_vectors_Å": [[9.123, 0.0, -9.123], [0.0, 9.123, -9.123], [9.123, 9.123, 0.0]], "the_16_nearest_atoms_from_the_guest_by_charge_Å": {"0": [["As", -1.61, -1.47, 1.66], ["As", 1.66, -1.47, -1.61], ["As", -1.52, 1.73, -1.52], ["As", 1.55, 1.7, 1.54], ["In", -3.06, -2.92, 0.03], ["In", 0.03, -2.92, -3.06], ["In", 0.02, -2.92, 3.11], ["In", 3.11, -2.92, 0.02], ["In", -3.03, 0.19, -3.03], ["In", 3.07, 0.18, 3.07], ["In", 3.1, 0.17, -3.04], ["In", -3.05, 0.17, 3.09], ["In", 0.03, 3.21, -3.02], ["In", -3.02, 3.21, 0.03], ["In", 0.02, 3.19, 3.06], ["In", 3.06, 3.2, 0.02]]}}}, "notes": {"on all the methods": ["Charges from +2 to −2 were calculated, in a supercell of 54 atoms whose images lie 12.9 Å apart. There, at one mean-value k-point, away from Γ, VASP relaxed 20 defect structures with PBEsol, and then, with r²SCAN+rVV10, the best at each charge that the defect held. A relaxation stops, often at its first step in the second functional, once it is predicted to gain under 4 meV more in the first or 8 meV in the second (16 after its first step), and that gain is counted. One that runs out of steps may have up to 50 meV left. The size correction (after Kumagai and Oba) uses a static permittivity of 14.7, from our DFT code's perturbation theory with HSE06. Of the structures in PBEsol, 4 began from random distortions, at a charge of 0. Where PBEsol left other forms near the best there, the lowest few were relaxed in r²SCAN+rVV10 too. That stage found no clearly lower state that is counted.", "An electron that might trap itself beside it wasn't sought.", "Only the nearest neighbours are listed, so longer bonds may be left out.", "Every value leaves out spin–orbit coupling, which in r²SCAN+rVV10 narrows the host's gap by 0.11 eV (80%).", "The host was relaxed with its symmetry kept. On a coarser k-mesh that both codes took, VASP's gap with the supercell's PAW files differs from our DFT code's in HSE06 by −0.006 eV (−1.5%), and in DD-RSH-CAM by −0.042 eV (−7.8%). The conduction-band bottom is set by our DFT code's gap, so depths below it from VASP's cells would change by as much against VASP's own.", "DD-RSH-CAM's share of exact exchange comes from the electronic permittivity in HSE06, since r²SCAN nearly closes the gap, and wasn't made self-consistent. Fitted to the screening in the random-phase approximation on r²SCAN's bands, its inverse range is 1.17 Å⁻¹.", "Spin–orbit coupling closes the host's gap in r²SCAN, or nearly does, and may invert its bands, so that gap's change may understate how far the edges move.", "The search can still miss a lower structure. In 91 settled defects of a random sample, twelve further random starting structures at each charge that they held lowered the least energy at some Fermi level by over 0.1 eV in 11, in r²SCAN's first supercell. The median of those falls was 0.4 eV (17% of the gap), and the largest 1.9 eV. Counting unstable charges too, 27 of 424 states fell by over 0.1 eV. This record's values include no such further random structures.", "To scale any error here, 0.1 eV is 23% of this crystal's gap in HSE06. The tests and other runs of ours that the methods' notes cite mostly used earlier builds of the programs."], "on r²SCAN+rVV10": ["Aligned by the mean electrostatic potential, HSE06's valence-band top lies 0.16 eV below r²SCAN+rVV10's, and its conduction-band bottom 0.14 eV above r²SCAN+rVV10's, whose gap is 0.13 eV with the supercell's settings. Unless it is said below, a deep level stays put while those edges move, so its depth changes by that edge's shift.", "With r²SCAN+rVV10, VASP also relaxed the states that are stable or nearly so in a larger supercell, of 128 atoms whose images lie 17.2 Å apart, and corrected them likewise. That changed their energies by +0.01 eV at 0. In that cell they and the perfect crystal were last relaxed with four k-points in place of one, which by itself changed their energies by up to 0.01 eV. The results include those changes, while the structures are the first cell's. Any other charge takes the change of the nearest one that was repeated. Counting from the valence-band top, the first cell alone gave no level in the gap.", "The defect is neutral at every Fermi level, with no level in the gap.", "At a charge of 0, it has 4 As at 2.74 to 2.77 Å, where In had 4 As at 2.63 Å.", "These numbers aren't settled, and are only for information. With the Fermi level at the valence-band top, the formation energy came out at 2.94 eV at a charge of +2.", "The chemical potentials rest on energies at 0 K in r²SCAN+rVV10, by our DFT code, of the elements, the host and any competing phases, each relaxed within its symmetry and searched for lower magnetic states in small cells. Those phases were picked from lists of known and predicted crystals by earlier calculations and learned potentials' estimates, so one may have been missed. Unmeasured cells that seem to be only the host with a little of the guest weren't counted.", "The formation energy depends only on the difference between the two chemical potentials, and other pairs may give the same."], "on HSE06": ["Our DFT code then relaxed the perfect cell and two of the defect's structures in HSE06, on the same lattice but without dispersion forces. The perfect cell's atoms hardly moved. The valence-band top is the perfect cell's highest level, moved by HSE06's step from its k-point to the true top, and the gap of 0.4 eV is HSE06's by our DFT code.", "At each structure's end our DFT code searched for a lower electronic state, with the net spin free. The atoms were held in that search, so it can miss a state that is lower only once they have moved. For the states that count it found none more than 0.03 eV lower.", "With r²SCAN+rVV10, VASP also relaxed the states that are stable or nearly so in a larger supercell, of 128 atoms whose images lie 17.2 Å apart, and corrected them likewise. That changed their energies by +0.01 eV at 0. In that cell they and the perfect crystal were last relaxed with four k-points in place of one, which by itself changed their energies by up to 0.01 eV. HSE06 wasn't run in that cell, and its energies at those charges are given the same changes. Any other charge takes the change of the nearest one that was repeated.", "The defect is neutral at every Fermi level, with no level found in the gap. No positive state was found to be stable in the gap. No negative state was found to be stable in the gap.", "Counting from the valence-band top, the study from r²SCAN+rVV10's energies, in the same gap, has no level in the gap.", "At a charge of 0, it has 4 As at 2.74 Å, where In had 4 As at 2.63 Å.", "The defect's own relaxation in HSE06 gained 0.05 eV at +2 and 0.00 eV at 0."], "on DD-RSH-CAM": ["Our DFT code then relaxed the perfect cell and two of the defect's structures in DD-RSH-CAM, on the same lattice but without dispersion forces. The perfect cell's atoms hardly moved. The valence-band top is the perfect cell's highest level, moved by DD-RSH-CAM's step from its k-point to the true top, and the gap of 0.5 eV is DD-RSH-CAM's by our DFT code. DD-RSH-CAM's share of exact exchange falls from 100% at short range to 8% at long range, which is the inverse of the crystal's electronic permittivity, and is half way between at 0.4 Å.", "At each structure's end our DFT code searched for a lower electronic state, with the net spin free. The atoms were held in that search, so it can miss a state that is lower only once they have moved. For the states that count it found none more than 0.03 eV lower.", "With r²SCAN+rVV10, VASP also relaxed the states that are stable or nearly so in a larger supercell, of 128 atoms whose images lie 17.2 Å apart, and corrected them likewise. That changed their energies by +0.01 eV at 0. In that cell they and the perfect crystal were last relaxed with four k-points in place of one, which by itself changed their energies by up to 0.01 eV. DD-RSH-CAM wasn't run in that cell, and its energies at those charges are given the same changes. Any other charge takes the change of the nearest one that was repeated.", "The defect is neutral at every Fermi level, with no level found in the gap. No positive state was found to be stable in the gap. No negative state was found to be stable in the gap.", "Counting from the valence-band top, the study from r²SCAN+rVV10's energies, in HSE06's gap of 0.4 eV, has no level in the gap.", "At a charge of 0, it has 4 As at 2.73 Å, where In had 4 As at 2.63 Å.", "The defect's own relaxation in DD-RSH-CAM gained 0.03 eV at +2 and 0.01 eV at 0."]}, "run_times": ["HSE06 single point, with a search for lower states, in our DFT code (54 atoms): 202 s on 8 vCPUs (AMD EPYC).", "HSE06 relaxation, with a search for lower states, in our DFT code (54 atoms): 110 s on 8 vCPUs (AMD EPYC).", "HSE06 band edges of the host in our DFT code (2 atoms): 5 s on 16 vCPUs (AMD EPYC).", "HSE06 relaxation, with a search for lower states, in our DFT code, 2 runs (54 atoms): 12 to 20 s each on one H200.", "DD-RSH-CAM single point, with a search for lower states, in our DFT code (54 atoms): 654 s on 8 vCPUs (Intel Xeon).", "DD-RSH-CAM relaxation, with a search for lower states, in our DFT code (54 atoms): 127 s on 8 vCPUs (AMD EPYC).", "DD-RSH-CAM band edges of the host in our DFT code (2 atoms): 8 s on 16 vCPUs (AMD EPYC).", "DD-RSH-CAM relaxation, with a search for lower states, in our DFT code, 2 runs (54 atoms): 19 to 22 s each on one H200.", "HSE06 single point of a reference in our DFT code, 2 runs (1 to 2 atoms): 15 to 20 s each on 8 vCPUs (AMD EPYC).", "r²SCAN+rVV10 single point, with a search for lower states, in our DFT code, 2 runs (54 atoms): 120 to 123 s each on 8 vCPUs (Intel Xeon).", "r²SCAN+rVV10 single point of a reference in our DFT code, 2 runs (1 to 2 atoms): 3 to 9 s each on 8 vCPUs (AMD EPYC)."]}